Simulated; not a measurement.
{"formula": "HfCl4", "space_group": "P2/c", "property": "band gap under pressure", "method": {"name": "r²SCAN+rVV10, from cells of slightly less and more volume with the shape and atoms relaxed, at 0 K", "program": "dft", "known_error": "In our tests of r²SCAN on nine mostly stiff crystals without moments, the gap's dE/d ln V was on average 1.0 eV from the measured one and its dE/dP 7 meV per GPa, though a soft crystal's error per GPa can be many times that."}, "notes": ["Its molecules, chains or layers are only weakly bound to one another, so the modulus, and any slope per GPa, is rough.", "The slopes leave out spin–orbit coupling, which can change them.", "The remaining notes are on the crystal's structure and ground state.", "The gap of a halide in r²SCAN+rVV10 is typically 25 to 35% too narrow, by our tests."], "values": {"gap_slope_with_pressure_meV_per_GPa": -177, "gap_slope_with_log_volume_eV": 2.35, "least_direct_gap_slope_with_log_volume_eV": 2.19, "hydrostatic_bulk_modulus_GPa": 13.3}, "structure": {"cell": {"a": 6.282, "b": 7.313, "c": 6.172, "beta": 108.92}, "sites": [["Hf", "2e", 0, 0.1646, 0.25], ["Cl", "4g", 0.2292, 0.1094, 0.9966], ["Cl", "4g", 0.2557, 0.3661, 0.4829]], "relaxed_in": "r²SCAN+rVV10", "starting_structure": "a measured one from the Crystallography Open Database"}, "ground_state": {"method": "r²SCAN+rVV10", "program": "dft", "energy_above_hull_meV_per_atom": 0, "band_gap_eV": 4.31, "band_gap_with_spin_orbit_eV": 4.28, "magnetic_order": "none"}, "notes_on_the_results": {"notes": ["With 2% less and more volume (steps of 0.02 in ln V), and the shape and atoms relaxed, the pressure changes by +0.29 and −0.24 GPa, which is a bulk modulus of 13.3 GPa. Each 1% of volume changes a by 0.37%, b by 0.42% and c by 0.17%, and the angles too.", "The r²SCAN+rVV10 gap changes by −49 meV when squeezed and by +45 meV when stretched, so dE/d ln V is 2.35 eV and dE/dP is −176.9 meV per GPa.", "The least direct gap changes by −46 meV when squeezed and by +42 meV when stretched, so its dE/d ln V is 2.19 eV and its dE/dP is −165.5 meV per GPa."]}, "run_times": {"this_property": ["r²SCAN+rVV10 relaxation in a fixed cell, 9 runs (10 atoms, 144 k-points): from 7 s (1 step) to 46 s (6 steps) on 16 vCPUs, summing to 2.7 min.", "r²SCAN+rVV10 single point with band energies, 3 runs (10 atoms, bands at 65 k-points): from 7 s (45 k-points) to 8 s (40 k-points) on 16 vCPUs (AMD EPYC), summing to 23 s.", "Together these used 50 vCPU-minutes."]}}